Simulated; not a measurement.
{"stack_from_the_bottom_up": "Mo(001) | about 45 O atoms per nm² | Mo(001)", "subject": "The electrical resistance and the adhesion of a join that holds foreign atoms, such as an etch, a precursor or the air leaves, as at the floor of a via in a chip's wiring.", "series": ["Conductors on both sides of about 45 O atoms per nm² (what changes is the conductor)", "O between two crystals of Mo(001) (what changes is its amount)"], "method": {"structure": "Plane-wave PAW r²SCAN in our DFT code, at 0 K, with a smooth cutoff centred on 540 eV and no spin–orbit coupling. The slab has 118 atoms and 60 Å², with vacuum beyond it and a dipole correction. Its crystals share one plane lattice, at which each bulk was relaxed along the normal. Each lead's outer planes keep that bulk's spacing, and the upper ones move as one block. The rest was relaxed with 12 k-points in the plane and 0.2 eV of Gaussian smearing, with spin. The candidate forms were ranked without spin, and only the lowest few were tried with it.", "search": "The learned potentials PET-MAD-XS and PET-MAD proposed forms, in 3,150 relaxations and short anneals. Those varied each crystal's translation and twin, the foreign atoms' places, and the number of each lead's atoms at its face (by whole formula units), which come from or go to its bulk. The first, independent searches ended 0.09, 0.41, 0.52 and 0.68 J/m² over PET-MAD's lowest, and others went on from their forms, so a lower one may well exist. r²SCAN relaxed 12 forms, and the lowest that kept both leads' crystals whole is given, whose start PET-MAD had put 0.01 J/m² over its own. The faces, their orientation and the repeat were chosen, and the foreign atoms were kept at the join and from forming a gas's molecules, so their loss wasn't tried.", "resistance": "Landauer transmission at zero bias between two semi-infinite perfect crystals, from plane-wave PAW DFT in our DFT code, in r²SCAN, PBEsol and LDA, all on one structure. The junction's potential comes from a slab of 202 atoms, with about 15 Å or more of each crystal, k-points that span 38 Å or more, a Gaussian smearing of 0.1 eV and no search for lower electronic states. Each crystal's potential comes from a bulk run of its own. The plane waves fade out smoothly around 540 eV in r²SCAN, 510 eV in PBEsol and 540 eV in LDA. The conductance per area, G, is averaged over the electrons' energies at 300 K, with the atoms at rest, and is summed over 86 inequivalent k-points in r²SCAN, on a fixed mesh of 14×12. With G₁ and G₂ the perfect crystals' ballistic conductances, the specific resistance is 1/G − (1/G₁ + 1/G₂)/2, a formula that takes the arriving electrons' directions to be randomised. G is both spins' sum, as if they mixed freely in the crystals. 1 fΩ m² is 10⁻¹⁵ Ω m².", "adhesion": "The work of separation is the least that was found for a cut at the join, with the foreign atoms free to take any place on either face, so a fast crack may need more. The leads' atoms only relax after each such move, though that can rebuild a face. None comes from or goes to the bulk on parting, so the faces keep any vacancies of the join. The potentials relaxed 754 partings, and r²SCAN their best 6. Those came from two independent searches, whose works agreed within 0.01 J/m². They tried other places for the foreign atoms only in cuts that ran among them or within about a plane of the nearest, though then from any depth, and only relaxed the other cuts. Each half keeps the stack's plane lattice, and was shaken and relaxed by r²SCAN, with no other search for reconstructions. The energies are single points with 30 k-points and 0.15 eV of smearing, extrapolated to none, each with a search for lower electronic states, which tries other magnetic orders in r²SCAN only. PBEsol and RPBE use r²SCAN's structures, scaled evenly to their own mean volume of the two leads."}, "checks_and_errors": {"resistance": "This method missed its lab check. On sharp joins of 27 pairs of elemental metals, the main method differed from the resistances measured in cold, mostly sputtered multilayers by a factor of 1.8 on average, with 16 too high, and several off by over threefold. A magnet counted by a quarter of the sum of its two spins' resistances. Without the 4 pairs that mix most in those samples the mean factor was 1.6. Where two pairs' measurements differ by over 75%, it ordered them rightly 83% of the time. Through a layer of h-BN it was many orders of magnitude under the one measurement, whose transferred sheet may not have been in clean contact. We found no usable measurement for a conducting liner, a residue or a compound's join. As a second code, SIESTA with TBtrans repeated 88 of our smaller junctions in PBEsol, on the same structures and by the same formula. Of those, 53 had a liner or residue, and 81 were drawn at random. It gave no result on 2 more. It hadn't finished 2 more. Our DFT code's whole resistance differed from SIESTA's by a median 1.9%, and by at most 17%.", "adhesion": "Works of adhesion missed our lab check, on 12 similar pairs, nearly all with Cu. Clean cells at 0 K differed from the measurements, most of which were made hot, by 99% of their size on average (10 too high).", "our_tests_of_these_stacks": "In 12 stacks, longer leads with refined k-points moved the resistance by under 4%, but by 9% through graphene. In eight, denser k-points moved the work by under 1%. The structure is far less sure. Nearly tied forms have differed twofold in resistance. In ten such joins a repeat of 1.6 to 2 times the area, with nearly the same amount, changed the resistance by a median 11% and by up to 33%. It changed the work by a median 11% and by up to 43%, except that the weakest join's doubled. Those changes include any misses of the searches. In 12 drawn at random, a search of twice the effort from another seed ended over 0.01 J/m² lower twice and higher twice, by up to 0.09 J/m² (about 4% of a typical work). ", "limits": "A join with foreign atoms is in the lowest form that was found with the conductors' faces free to rearrange, and not as a process would leave it. Leads of one conductor are aligned or twinned, so their clean join has no ordinary grain boundary and little or no resistance, whereas two conductors' has its own. The repeat is too small for wide islands. Semilocal functionals can make an oxide or a halide conduct too well."}, "layers_in_r²SCAN": {"lower Mo": {"crystal": "bcc", "surface_cells": 6, "principal_strains_in_the_plane_percent": [0.0, 0.0], "strain_along_the_normal_percent": 0.0}, "O": {"atoms": {"O": 27}, "atoms_per_nm2": 45.3, "range_of_their_heights_A": 8.89}, "upper Mo": {"crystal": "bcc", "surface_cells": 6, "principal_strains_in_the_plane_percent": [0.0, 0.0], "strain_along_the_normal_percent": 0.0, "least_angle_between_its_closest_rows_and_those_of_the_crystal_below_deg": 0}, "the_conductor's_atoms_at_the_join_beyond_two_perfect_faces": 7}, "resistance": {"by_method": {"r²SCAN": {"specific_resistance_fOhm_m2": 14.2, "conductance_per_fOhm_m2": 0.0668, "perfect_crystal's_ballistic_conductance_per_fOhm_m2": 1.24, "percent_of_channels_reflected": 94.6, "specific_resistance_by_spin_fOhm_m2": {"up": 39.4, "down": 22.0}, "change_in_the_resistance_on_every_other_k_point_percent": -1.1}, "PBEsol": {"specific_resistance_fOhm_m2": 10.7, "conductance_per_fOhm_m2": 0.08726, "perfect_crystal's_ballistic_conductance_per_fOhm_m2": 1.27, "percent_of_channels_reflected": 93.2, "specific_resistance_by_spin_fOhm_m2": {"up": 31.9, "down": 15.8}, "change_in_the_resistance_on_every_other_k_point_percent": -3.0}, "LDA": {"specific_resistance_fOhm_m2": 9.1, "conductance_per_fOhm_m2": 0.1012, "perfect_crystal's_ballistic_conductance_per_fOhm_m2": 1.29, "percent_of_channels_reflected": 92.1, "specific_resistance_by_spin_fOhm_m2": {"up": 25.6, "down": 14.0}, "change_in_the_resistance_on_every_other_k_point_percent": -2.7}}, "range_across_methods_as_percent_of_their_mean": 44.7, "what_it_adds_to_a_via_of_10_by_10_nm_in_r²SCAN_ohm": 142, "spin": "r²SCAN's resistance is with spin, and with moments of up to 1.1 μB at or near the join. Without spin the same structure has 8.38 fΩ m² (41% less). PBEsol and LDA kept moments too, so the value without spin needn't be the truer one.", "r²SCAN_without_spin": {"specific_resistance_fOhm_m2": 8.38, "conductance_per_fOhm_m2": 0.1089, "perfect_crystal's_ballistic_conductance_per_fOhm_m2": 1.24, "percent_of_channels_reflected": 91.2, "change_in_the_resistance_on_every_other_k_point_percent": -3.0}}, "adhesion": {"the weakest cut": {"work_of_separation_J_m2": {"r²SCAN": 1.62, "PBEsol": 1.51, "RPBE": 0.78}, "O_atoms_on_each_half": {"lower": 17, "upper": 10}, "outer_layers_of_each_relaxed_half_ending_at_its_face": {"lower": "5 O + 2 Mo / 6 O + 5 Mo (over 1.2 Å) / 2 O", "upper": "6 Mo + 1 O / 5 Mo + 4 O / 5 O + 2 Mo"}, "work_functions_of_the_parted_faces_in_r²SCAN_eV": {"lower half": 5.99, "upper half": 4.96}}}, "other_low_forms": [{"r²SCAN_energy_over_the_given_form_J_m2": 0.06, "the_conductor's_atoms_at_the_join_beyond_two_perfect_faces": 8, "r²SCAN_specific_resistance_fOhm_m2": 10.5}], "with_copper_for_comparison": {"Cu(111) | about 45 O atoms per nm² | Cu(111)": {"specific_resistance_fOhm_m2": {"r²SCAN": 25.1, "PBEsol": 12.0, "LDA": 11.5}, "work_of_separation_J_m2": {"r²SCAN": 0.93, "PBEsol": 0.71, "RPBE": 0.34}, "notes": ["On parting, 4 Cu of the leads moved by over 1 Å (up to 1.6), and the work includes whatever that rebuilding gains.", "r²SCAN's resistance is with spin, and with moments of up to 0.6 μB at or near the join. Without spin the same structure has 12.2 fΩ m² (51% less). PBEsol kept moments too, so the value without spin needn't be the truer one."]}}, "bonds_and_charges_in_r²SCAN": {"O": {"its_atoms": {"O": {"atoms": 27, "mean_bader_charge_e": -1.12, "mean_hirshfeld_moment_muB": 0.0}}, "their_neighbours": {"O-O": {"shortest_A": 2.48}, "O-Mo": {"shortest_A": 1.87, "within_2.53_A": {"for_each_atom": 3.4, "mean_A": 2.09}}}, "the_leads'_atoms_within_its_range_of_heights": {"Mo": {"atoms": 14, "mean_bader_charge_e": 1.52, "mean_hirshfeld_moment_muB": -0.14}}, "the_leads'_atoms_that_it_touches_beyond_that_range": {"Mo": {"atoms": 14, "mean_bader_charge_e": 0.58, "mean_hirshfeld_moment_muB": 0.02}}}, "the leads' deeper relaxed planes": {"lower Mo": {"Mo": {"atoms": 14, "mean_bader_charge_e": 0.03, "mean_hirshfeld_moment_muB": 0.02}}, "upper Mo": {"Mo": {"atoms": 13, "mean_bader_charge_e": 0.04, "mean_hirshfeld_moment_muB": 0.02}}}, "net_bader_charge_e_per_nm2": {"O": -50.5}}, "notes": ["From the bottom up, the repeat's layers of atoms around the O are 6 Mo / 6 Mo / 5 Mo + 4 O / 6 O + 2 Mo (over 0.6 Å) / 6 O + 5 Mo / 6 O + 2 Mo / 5 Mo + 4 O / 6 Mo + 1 O / 6 Mo / 6 Mo, with 1.5, 1.8, 1.9, 1.9, 1.9, 1.9, 1.8, 1.6 and 1.6 Å between their mean heights. One plane there is crossed by no bond of under 3.14 Å between the leads' atoms.", "In PBEsol and LDA: some or all of the moments that the run started with faded.", "The largest moment between the leads is 1.1 μB in r²SCAN, 0.6 μB in PBEsol and 0.4 μB in LDA.", "In r²SCAN the program warned that its search may have missed a lower electronic state of the stack.", "r²SCAN found moments of up to 1.2 μB in the stack, 1.1 μB in the lower half and 1.1 μB in the upper half, counting the slab's far faces.", "PBEsol found moments of up to 0.5 μB in the stack and 0.4 μB in the lower half, counting the slab's far faces.", "RPBE found moments of up to 0.7 μB in the stack and 0.6 μB in the lower half, counting the slab's far faces."], "structure": {"about": "The relaxed slab. Its first 18 atoms and its next 18 are perfect crystal, which the lower and the upper lead continue.", "cell_A": [[7.0454, 0.0, 0.0], [2.8182, 8.4545, 0.0], [0.0, 0.0, 41.0]], "atoms_A": [["Mo", 3.523, 3.523, 9.651], ["Mo", 6.341, 4.932, 9.651], ["Mo", 2.114, 6.341, 9.651], ["Mo", 4.932, 7.75, 9.651], ["Mo", 4.932, 0.705, 9.651], ["Mo", 0.705, 2.114, 9.651], ["Mo", 1.409, 4.227, 8.075], ["Mo", 4.227, 5.636, 8.075], ["Mo", 7.045, 7.045, 8.075], ["Mo", 0.0, 0.0, 8.075], ["Mo", 2.818, 1.409, 8.075], ["Mo", 5.636, 2.818, 8.075], ["Mo", 6.341, 4.932, 6.5], ["Mo", 2.114, 6.341, 6.5], ["Mo", 4.932, 7.75, 6.5], ["Mo", 4.932, 0.705, 6.5], ["Mo", 0.705, 2.114, 6.5], ["Mo", 3.523, 3.523, 6.5], ["Mo", 3.696, 3.453, 30.25], ["Mo", 0.878, 2.044, 30.25], ["Mo", 5.105, 0.634, 30.25], ["Mo", 5.105, 7.68, 30.25], ["Mo", 2.287, 6.271, 30.25], ["Mo", 6.514, 4.862, 30.25], ["Mo", 1.582, 4.157, 31.826], ["Mo", 5.809, 2.748, 31.826], ["Mo", 2.991, 1.339, 31.826], ["Mo", 2.991, 8.384, 31.826], ["Mo", 7.218, 6.975, 31.826], ["Mo", 4.4, 5.566, 31.826], ["Mo", 6.514, 4.862, 33.401], ["Mo", 3.696, 3.453, 33.401], ["Mo", 0.878, 2.044, 33.401], ["Mo", 5.105, 0.634, 33.401], ["Mo", 5.105, 7.68, 33.401], ["Mo", 2.287, 6.271, 33.401], ["Mo", 4.959, 0.572, 16.043], ["Mo", 6.365, 4.813, 16.09], ["Mo", 2.142, 6.343, 16.054], ["Mo", 4.885, 7.864, 16.092], ["Mo", 2.847, 1.393, 14.272], ["Mo", 5.606, 2.832, 14.27], ["Mo", 1.436, 4.257, 14.288], ["Mo", 4.252, 5.658, 14.519], ["Mo", 7.023, 7.028, 14.511], ["Mo", 9.835, 8.436, 14.267], ["Mo", 0.706, 2.114, 12.8], ["Mo", 3.538, 3.527, 12.813], ["Mo", 6.344, 4.932, 12.825], ["Mo", 2.112, 6.341, 12.833], ["Mo", 4.933, 7.747, 12.828], ["Mo", 4.913, 0.704, 12.807], ["Mo", 5.633, 2.818, 11.19], ["Mo", 8.442, 4.223, 11.19], ["Mo", 4.229, 5.633, 11.244], ["Mo", 7.044, 7.048, 11.241], ["Mo", 0.012, 0.005, 11.184], ["Mo", 2.821, 1.41, 11.189], ["Mo", 5.051, 0.471, 23.787], ["Mo", 5.143, 7.724, 23.774], ["Mo", 2.328, 6.271, 23.851], ["Mo", 6.477, 4.792, 23.674], ["Mo", 3.748, 3.595, 23.769], ["Mo", 2.994, 1.344, 25.563], ["Mo", 2.985, 8.398, 25.567], ["Mo", 7.208, 6.945, 25.373], ["Mo", 4.414, 5.574, 25.364], ["Mo", 1.589, 4.137, 25.541], ["Mo", 5.811, 2.724, 25.542], ["Mo", 0.877, 2.046, 27.23], ["Mo", 5.098, 0.641, 27.074], ["Mo", 5.111, 7.684, 27.063], ["Mo", 2.286, 6.274, 27.053], ["Mo", 6.511, 4.852, 27.043], ["Mo", 3.699, 3.455, 27.063], ["Mo", 5.805, 2.746, 28.691], ["Mo", 2.996, 1.339, 28.693], ["Mo", 2.997, 8.375, 28.699], ["Mo", 7.218, 6.974, 28.647], ["Mo", 4.402, 5.563, 28.643], ["Mo", 1.577, 4.163, 28.694], ["Mo", 3.492, 3.471, 19.911], ["O", 5.522, 2.596, 19.887], ["O", 1.694, 4.5, 19.965], ["O", 7.113, 7.005, 19.845], ["O", 2.858, 8.338, 19.957], ["O", 5.167, 7.634, 21.744], ["Mo", 5.163, 0.471, 19.921], ["Mo", 6.764, 6.897, 17.771], ["O", 5.417, 2.822, 16.277], ["O", 3.798, 3.764, 21.791], ["O", 2.89, 8.256, 23.581], ["O", 6.487, 4.794, 21.602], ["O", 3.058, 1.395, 16.279], ["O", 1.685, 4.298, 23.544], ["O", 9.793, 8.36, 16.287], ["O", 1.504, 4.35, 16.312], ["O", 3.658, 3.835, 18.03], ["O", 4.961, 7.787, 18.142], ["O", 4.932, 0.285, 21.847], ["O", 2.644, 6.275, 21.875], ["Mo", 7.335, 3.192, 19.992], ["O", 4.066, 5.568, 19.906], ["Mo", 1.488, 1.116, 19.828], ["O", 0.795, 2.151, 18.404], ["O", 0.839, 2.079, 21.412], ["Mo", 4.411, 5.761, 17.825], ["O", 6.296, 4.939, 18.129], ["O", 3.332, 1.43, 19.918], ["Mo", 7.003, 6.798, 21.939], ["O", 4.856, 0.272, 17.998], ["Mo", 9.115, 6.523, 20.019], ["Mo", 4.613, 5.657, 22.007], ["O", 2.33, 6.343, 18.037], ["O", 3.168, 1.298, 23.571], ["O", 5.607, 2.736, 23.545], ["Mo", 3.519, 3.642, 16.055], ["O", 0.871, 2.058, 25.168]]}, "run_times": ["r²SCAN relaxation of a bulk crystal, in our DFT code (1 atoms): 10 s on 8 vCPUs (AMD EPYC).", "r²SCAN relaxation of the bulk crystals on their common plane lattice, in our DFT code (1 atoms): 15 s on 8 vCPUs (AMD EPYC).", "search for the stack's forms with the learned potentials PET-MAD-XS and PET-MAD, 10 runs (112 to 119 atoms): 1,362 to 4,758 s each on 16 vCPUs (AMD EPYC).", "r²SCAN relaxation of the stack, in our DFT code, 12 runs (115 to 121 atoms): 750 to 4,535 s each on 16 vCPUs (AMD EPYC, Intel Xeon, Intel Xeon 6975P-C, Intel Xeon Platinum 8259CL, Intel Xeon Platinum 8488C).", "r²SCAN single point of a strained bulk crystal, in our DFT code (1 atoms): 22 s on 8 vCPUs (AMD EPYC).", "r²SCAN single point, in our DFT code (118 atoms): 23,263 s on 32 vCPUs (Intel Xeon).", "r²SCAN relaxation of the stack, in our DFT code, 2 runs (118 to 119 atoms): 111 to 124 s each on one H100.", "r²SCAN single point, in our DFT code, 3 runs (118 to 119 atoms): 299 to 562 s each on one H100.", "search for the weakest cut with the learned potentials PET-MAD-XS and PET-MAD, 2 runs (118 atoms): 502 to 732 s each on 16 vCPUs (AMD EPYC, Intel Xeon).", "r²SCAN relaxation of one of the parted halves, in our DFT code, 14 runs (52 to 66 atoms): 130 to 1,141 s each on 16 vCPUs (AMD EPYC, Intel Xeon, Intel Xeon 6975P-C).", "r²SCAN single point, in our DFT code, 4 runs (53 to 65 atoms): 6,233 to 9,619 s each on 16 vCPUs (Intel Xeon, Intel Xeon 6975P-C).", "PBEsol relaxation of a bulk crystal, in our DFT code (1 atoms): 8 s on 16 vCPUs (AMD EPYC).", "PBEsol single point, in our DFT code, 2 runs (53 to 65 atoms): 401 to 993 s each on 16 vCPUs (AMD EPYC 9755, Intel Xeon).", "RPBE relaxation of a bulk crystal, in our DFT code (1 atoms): 10 s on 16 vCPUs (AMD EPYC).", "RPBE single point, in our DFT code, 2 runs (53 to 65 atoms): 1,192 to 1,276 s each on 16 vCPUs (AMD EPYC 9755, Intel Xeon).", "PBEsol single point, in our DFT code (118 atoms): 44 s on one H100.", "RPBE single point, in our DFT code (118 atoms): 49 s on one H100.", "r²SCAN transmission in our DFT code, 3 runs (202 to 203 atoms): 108 to 288 s each on one H100.", "PBEsol transmission in our DFT code (202 atoms): 174 s on one H100.", "LDA transmission in our DFT code (202 atoms): 195 s on one H100."]}